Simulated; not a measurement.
{"formula": "Bi2ZnO5", "space_group": "Pbca", "property": "a calculation that gave no result", "of": {"calculation": "a search for hops in a learned potential", "settings": {"ion": "O", "by": "interstitial"}}, "method": {"name": "a search for hops in a learned potential, for the crystal as relaxed in r²SCAN", "program": "UPET 0.3.1, and the DFT code"}, "notes": ["The remaining notes are on the crystal's structure and ground state.", "The gap of an oxide of Zn, Cd, In or tetravalent Sn in r²SCAN is often half the real one."], "caution": "The crystal's structure or ground state is in some doubt; see the notes after the results.", "structure": {"cell": {"a": 5.524, "b": 16.031, "c": 10.073}, "sites": [["Bi", "8c", 0.1117, 0.0631, 0.1172], ["Bi", "8c", 0.1135, 0.2503, 0.8639], ["Zn", "8c", 0.0532, 0.1007, 0.6411], ["O", "8c", 0.0267, 0.6767, 0.3091], ["O", "8c", 0.0901, 0.5098, 0.2249], ["O", "8c", 0.1772, 0.6366, 0.9938], ["O", "8c", 0.186, 0.6733, 0.7251], ["O", "8c", 0.184, 0.5524, 0.5163]], "relaxed_in": "r²SCAN", "starting_structure": "a calculated one from the Alexandria database"}, "ground_state": {"method": "r²SCAN", "program": "dft", "energy_above_hull_meV_per_atom": 33, "magnetic_order": "none"}, "notes_on_the_results": {"notes": ["No barrier is given for interstitial O, since the search in the learned potential failed to reach the saddle of a hop that may decide the barrier, and a second search, in PET-OMat, gave no sound path either. So DFT had no sound path to calculate. The search ran in the learned potential PET-MAD, in a supercell of 128 atoms that repeats every 11.0 Å, with the crystal's lattice held. The interstitial and its saddles were then relaxed again in a cell of 256 atoms (11.5 Å), whose energies are given. The potential has no notion of charge. The interstitial can rest in several forms. Form A is a pair of O atoms 1.39 Å apart that share one O5 site. Form B, which is as low, is at (0.43, 0.21, 0.41), with 1 O at 1.41 Å. Form C, which is 0.06 eV higher, is a pair of O atoms 2.57 Å apart that share one O3 site. Form D, which is 0.08 eV higher, is at (0.31, 0.37, 0.41), with 1 Zn at 1.91 Å and 1 O at 1.44 Å. Form I, which is 0.18 eV higher, is at (0.28, 0.20, 0.02), with 1 O at 1.41 Å. Form K, which is 0.25 eV higher, is at (0.27, 0.06, 0.43), with 1 Bi at 2.14 Å and 1 O at 1.41 Å. Form L, which is 0.30 eV higher, is at (0.27, 0.37, 0.03), with 1 Zn at 2.03 Å and 1 O at 1.39 Å. Form M, which is 0.27 eV higher, is at (0.45, 0.05, 0.15), with 1 Bi at 2.11 Å and 1 O at 1.45 Å. Form N, which is 0.47 eV higher, is at (0.16, 0.45, 0.27), with 1 Zn at 1.93 Å and 1 O at 1.42 Å. Form E is 0.08 eV higher, F is 0.13 eV higher, G is 0.06 eV higher, H is 0.18 eV higher, J is 0.23 eV higher, O is 0.57 eV higher and P is 0.56 eV higher. Energies are counted from the interstitial's lowest form. The interstitial's lowest hops are one from form A to form K, in which the interstitial only turns in place, 2 atoms moving by 0.89 and 0.76 Å, with its saddle at 0.36 eV; one from form C to form I, in which 2 atoms move together, by 1.57 and 0.93 Å, at 0.41 eV; one from form M to form N, in which 2 atoms move together, by 1.12 and 0.97 Å, at 0.49 eV; one from form A to form L, in which 2 atoms move together, by 0.77 and 0.76 Å, at 0.51 eV; one from form K to form L, in which 2 atoms move together, by 1.28 and 0.95 Å, at 0.54 eV. Of 160 candidate hops, 26 were followed to a saddle. As the potential relaxes them, without DFT, the hops that it followed to a saddle cross the crystal along a at 1.08 eV, which is at best an upper limit. That figure doesn't count as a value. Halfway along, and roughly relaxed by the potential in the smaller cell, one hop whose saddle wasn't reached lies at 0.22 eV. The search broke down there, so that is no result. Its band had its highest image at 4.82 eV when given up, which is no result either. The search was then repeated with PET-OMat as the potential. As the potential relaxes them, without DFT, the hops that it followed to a saddle cross the crystal along a at 0.59 eV, which is at best an upper limit. That figure doesn't count as a value. Halfway along, and roughly relaxed by the potential in the smaller cell, one hop whose saddle wasn't reached lies at 0.44 eV. The search broke down there, so that is no result. Every barrier, place, length and energy here, but the perfect crystal's, comes from structures that the learned potential relaxed and DFT didn't. Fixed settings of the search for hops, unless a run says otherwise: BFGS relaxes the defect's forms to 0.015 eV/Å or for 150 steps, whichever comes first. Each hop is first relaxed halfway along, in up to 5 of the roomiest ways past the atoms in between. Only hops that may bear on a barrier, and a few more, get a band, by one of those ways. Another way gets one only if its middle lies below that band's top, so a lower way can be missed. A band starts with 5 to 9 images between its ends, and has springs of 1 eV/Å² and the improved tangent. FIRE moves it to 0.3 eV/Å or for 25 steps, and then, with its top image climbing and looser limits for the others, to 0.04 eV/Å or for 80 steps. A band that passes a resting place is split there. A top image that hasn't settled is then moved on its own, by BFGS. A hop is given up if its ends relax to other places, if over 0.12 eV/Å is left on its top image, or if an atom jumps over 2.2 Å between images. In a larger cell BFGS relaxes each form and saddle to 0.01 eV/Å or for 110 steps, with a saddle kept from moving along its unstable mode, or along its band if none is found. It counts as lost there if its fastest atom's distance to one of its 4 nearest neighbours changes by over 0.3 Å. Any band still running 120 minutes into the search is stopped, and so is any relaxation at 180 minutes. Fixed settings of the denser bands in PET-MAD: up to 12 hops that still have no saddle, and may decide the easiest path or the barrier that was asked for, get such bands from two starts, and keep the lower. Those have 7 to 35 images between their ends, whatever number the run has set, and springs of 5 eV/Å². FIRE moves them whole for up to 250 steps, and only then do their top images climb, by BFGS. They are given up 220 minutes into the search, and in this potential the search's other two limits on time are 180 minutes longer than usual. Within one search, any second potential only recalculates the energies, with no atom moved, and its figures aren't given here.", "The remaining notes are on the crystal's structure and ground state.", "The ground state's band edges weren't searched for again with spin–orbit coupling, so its gap with that may be too wide."]}, "run_times": {"this_calculation": ["The learned potential PET-MAD, relaxations and nudged elastic bands for an interstitial's hops, then single points of the smaller cell in PET-OMat (129 atoms, at least 26 paths, minima and saddles relaxed again with 257 atoms): 5.1 h on 16 vCPUs (Intel Xeon).", "The learned potential PET-OMat, relaxations and nudged elastic bands for an interstitial's hops, then single points of the smaller cell in PET-MAD (129 atoms, at least 40 paths, minima and saddles relaxed again with 257 atoms): 5.1 h on 16 vCPUs (AMD EPYC).", "Together these used 164 vCPU-hours."]}}